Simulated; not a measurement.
{"formula": "HfZn2Si", "space_group": "P4/mmm", "property": "Bader charges", "method": {"name": "r²SCAN, with Bader's analysis of the density", "program": "our DFT code", "known_error": "In our tests on over 100 crystals, our DFT code's and VASP's mean charges of an element differed by 0.01 e in the median, and by about 0.3 e at most, in perchlorates, where our DFT code's match a calculation with all the electrons."}, "notes": ["A Bader charge is not an oxidation state: in a salt it's usually smaller, and in an alloy it also counts how the atoms share the space.", "Our own script averages the atoms' charges, and gives any maximum of the density on a bond between two like atoms of a non-metal or metalloid to those atoms.", "Electrons between the atoms, as in an electride, count as an atom's unless the density has a maximum there.", "The values leave out spin–orbit coupling."], "structure": {"cell": {"a": 3.877, "c": 4.097}, "sites": [["Hf", "1a", 0, 0, 0], ["Zn", "2e", 0, 0.5, 0.5], ["Si", "1c", 0.5, 0.5, 0]], "relaxed_in": "r²SCAN", "starting_structure": "a calculated one from the Alexandria database"}, "values": {"mean_charges_e": {"Hf": 1.35, "Zn": -0.22, "Si": -0.91}, "mean_basin_volumes_Å3": {"Hf": 13.9, "Zn": 14.4, "Si": 18.8}}, "ground_state": {"method": "r²SCAN", "program": "our DFT code", "energy_above_hull_meV_per_atom": 107, "magnetic_order": "none"}, "run_times": {"this_property": ["Our DFT code, r²SCAN single point with Bader charges (4 atoms, 3,380 k-points): 22 s on 4 vCPUs (Intel Xeon)."]}}